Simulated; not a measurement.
{"formula": "CaIrGa4", "space_group": "Cmcm", "property": "relaxed structure and formation energy", "method": {"name": "r²SCAN", "program": "dft", "known_error": "On alloys and other crystals with few anions or none in our tests, it missed measured formation enthalpies by 0.05 eV per atom and volumes by 1.5% on average. Its competing phases and elements may have used any of our builds. Put on one zero, their energies agreed within 0.13 meV per atom in nine of ten, but about one magnetic run in fifty ended in another state."}, "notes": ["A learned potential took the relaxation's first steps, and DFT finished it. No distortion of lower symmetry was looked for, except any that an order of spins or orbitals brings, so the crystal may be unstable against one.", "The values with spin–orbit coupling rest on a further run, with no atom moved. All the others leave it out.", "The hull is built from a list of measured and predicted phases of these elements, in the same method. Most of those were relaxed by a learned potential and then loosely by DFT, which in a few left the potential's cell as it was.", "In our tests the cohesive energies of 22 transition metals missed by 0.4 eV per atom on average, and a compound carries its elements' errors in proportion.", "The states at the Fermi level are averaged over about 0.1 eV.", "A label such as Ga1 counts that element's sites, in the structure's order.", "The formation energy is relative to fcc Ca, fcc Ir and α-Ga."], "structure": {"cell": {"a": 4.198, "b": 15.645, "c": 6.679}, "sites": [["Ca", "4c", 0, 0.3746, 0.25], ["Ir", "4c", 0, 0.7212, 0.25], ["Ga", "4a", 0, 0, 0], ["Ga", "4c", 0, 0.5638, 0.25], ["Ga", "8f", 0, 0.1815, 0.0493]], "relaxed_in": "r²SCAN", "before_relaxation": {"source": "a calculated one from the Alexandria database", "space_group": "Cmcm", "cell": {"a": 4.253, "b": 15.778, "c": 6.738}, "sites": [["Ca", "4c", 0, 0.3734, 0.25], ["Ir", "4c", 0, 0.7208, 0.25], ["Ga", "4a", 0, 0, 0], ["Ga", "4c", 0, 0.563, 0.25], ["Ga", "8f", 0, 0.1809, 0.049]]}}, "values": {"formation_energy_eV_per_atom": -0.521, "energy_above_hull_meV_per_atom": 76, "cohesive_energy_eV_per_atom": 3.95, "band_gap_eV": 0.0, "states_at_fermi_level_per_eV_per_atom": 0.36, "unenhanced_sommerfeld_coefficient_mJ_per_K2_per_mol_of_atoms": 0.84, "density_g_per_cm3": 7.74, "volume_Å3_per_atom": 18.28, "magnetic_order": "none", "formation_energy_with_spin_orbit_eV_per_atom": -0.515, "band_gap_with_spin_orbit_eV": 0.0, "states_at_fermi_level_with_spin_orbit_per_eV_per_atom": 0.36, "dimensions_of_bonding": 3, "is_polar": false, "nearest_neighbours_Å": {"Ir–Ga": 2.46, "Ga–Ga": 2.68, "Ca–Ga": 2.96}, "neighbours": {"Ca": "13 Ga at 2.96 to 3.48 Å and 2 Ir at 3.19 Å", "Ir": "7 Ga (1 at 2.46, 2 at 2.51 and 4 at 2.57 Å) and 2 Ca at 3.19 Å", "Ga1": "8 Ga (6 at 2.86 and 2 at 3.34 Å) and 4 Ca at 3.32 Å [distorted cuboctahedron]", "Ga2": "1 Ir at 2.46 Å, 8 Ga (4 at 2.86 and 4 at 3.10 Å) and 3 Ca (1 at 2.96 and 2 at 3.48 Å)", "Ga3": "3 Ir (1 at 2.51 and 2 at 2.57 Å), 6 Ga at 2.68 to 3.10 Å and 3 Ca (2 at 3.03 and 1 at 3.31 Å)"}, "lowest_mixture_of_other_formulas": [{"formula": "Ca2Ir3Ga9", "space_group": "Cmcm", "share_of_atoms": 0.778, "formation_energy_eV_per_atom": -0.627, "structure_is_by_analogy": true}, {"formula": "CaGa4", "space_group": "I4/mmm", "share_of_atoms": 0.139, "formation_energy_eV_per_atom": -0.422, "structure_is_from": "the Materials Project"}, {"formula": "CaGa2", "space_group": "P6_3/mmc", "share_of_atoms": 0.083, "formation_energy_eV_per_atom": -0.601, "structure_is_from": "the Materials Project"}], "energy_above_that_mixture_meV_per_atom": 76}, "notes_on_the_results": {"notes": ["Another structure of this formula, one built by analogy with a form of CaIrIn₄, in space group Pmma, lies 34 meV per atom below the crystal. That structure has a formation energy of −0.554 eV per atom and 18.2 Å³ per atom, and is listed with 12 atoms in its primitive cell. On its own mesh of k-points, that structure's gap is zero in r²SCAN.", "No lower state came from starting with parallel or opposed spins."]}, "run_times": {"relaxation_and_ground_state": ["The learned potential PET-MAD, first guess at the structure, which DFT may not use (12 atoms): 9 s on 4 vCPUs (Intel Xeon).", "r²SCAN single point, 8 runs (12 atoms): from 20 s (162 k-points, light settings) to 81 s (162 k-points, spin-polarised, light settings) on 4 vCPUs (Intel Xeon), summing to 5.4 min.", "r²SCAN single point, 4 runs (24 atoms, spin-polarised, light settings): from 23 s (100 k-points) to 49 s (96 k-points) on 16 vCPUs (Intel Xeon), summing to 2.5 min.", "r²SCAN relaxation (12 atoms, 162 k-points, 6 steps): 13 s on 16 vCPUs (Intel Xeon).", "r²SCAN single point with band energies (12 atoms, 240 k-points, bands at 217 k-points): 20 s on 16 vCPUs (Intel Xeon).", "r²SCAN single point with density of states (12 atoms, 135 k-points, 1,080-point k-mesh for the density of states): 15 s on 16 vCPUs (Intel Xeon).", "r²SCAN+SOC single point with density of states (12 atoms, 135 k-points, 1,080-point k-mesh for the density of states): 85 s on 16 vCPUs (Intel Xeon).", "Together these used 98 vCPU-minutes."]}}